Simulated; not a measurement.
{"formula": "Sr0.5Ca1.5CuO3", "space_group": "Immm", "property": "random alloy", "of": {"alloy": "(Sr1-xCax)2CuO3", "x": 0.75}, "method": {"name": "r²SCAN on a special quasirandom cell of 60 atoms, at 0 K and without the entropy of mixing; the gap is HSE06's without spin–orbit coupling, from that cell's highest filled level to its lowest empty one", "program": "The DFT code, and icet 4.0 for the arrangement", "known_error": "In our tests on nine magnetic oxides of copper, HSE06's gap was always wider than the measured one, by 1.4 eV on average."}, "notes": ["The gap is that of one small arrangement, whose outermost levels may lie on a few atoms, so it can differ in a larger cell.", "Without a U, r²SCAN's gap in a compound with moments on an open d shell can be several times too narrow, or missing.", "r²SCAN can choose the wrong magnetic order for an end member, or give one to a crystal that really has none.", "The distances are means over each shared site's 7 nearest atoms."], "structure": {"cell": {"a": 3.318, "b": 3.811, "c": 12.269}, "sites": [[{"Sr": 0.25, "Ca": 0.75}, "4i", 0, 0, 0.3511], ["Cu", "2a", 0, 0, 0], ["O", "2d", 0.5, 0, 0.5], ["O", "4i", 0, 0, 0.1589]], "relaxed_in": "r²SCAN", "starting_structure": "one between the relaxed Sr2CuO3 and Ca2CuO3, both begun in the structure of Sr2CuO3, which is a measured one from the Crystallography Open Database"}, "values": {"band_gap_eV": 3.24, "mixing_energy_meV_per_atom": 11.6, "interaction_parameter_eV_per_shared_site": 0.186, "formation_energy_eV_per_atom": -2.382, "net_spin_moment_μB_per_atom": 0.0, "mean_sizes_of_spin_moments_in_atomic_spheres_μB": {"Cu": 0.47}, "density_g_per_cm3": 4.61, "volume_Å3_per_atom": 12.93, "volume_above_vegards_law_percent": 0.2, "mean_nearest_neighbour_distances_Å": {"Sr–O": 2.54, "Ca–O": 2.47}}, "ground_state": {"method": "r²SCAN", "program": "dft", "energy_above_hull_meV_per_atom": 12}, "notes_on_the_results": {"notes": ["The cell's spins were started in the antiferromagnetic order that was found for Ca2CuO3. No other start was tried, so a lower state may exist, and a real alloy's spins may be disordered. The mixing energy is taken from each end member's own lowest state, which for Sr2CuO3 is antiferromagnetic.", "The structure is the supercell's average, in Sr2CuO3's symmetry, and the atoms lie up to 0.18 Å from its sites. A learned potential took the relaxation's first steps, and DFT finished it.", "The formation energy is relative to fcc Ca, fcc Sr (ferromagnetic in r²SCAN, unlike the real metal; the moments lower it by about 8 meV per atom), fcc Cu and O₂ molecules.", "Another structure of this formula, one from the Materials Project in space group Cm, is level with the crystal, and has nearly the same volume."]}, "run_times": {"this_property": ["r²SCAN single point, 23 runs: from 4 s (6 atoms, 336 k-points, light settings) to 14 s (12 atoms, 196 k-points, spin-polarised, light settings) on 4 vCPUs, summing to 2.9 min.", "r²SCAN single point, 10 runs (spin-polarised): from 5 s (12 atoms, 200 k-points, light settings) to 4.4 min (60 atoms, 60 k-points) on 16 vCPUs (AMD EPYC), summing to 6.0 min.", "r²SCAN relaxation, 4 runs: from 10 s (6 atoms, 480 k-points, 5 steps) to 16 s (12 atoms, 60 k-points, spin-polarised, 6 steps) on 4 vCPUs, summing to 49 s.", "r²SCAN relaxation, 7 runs: from 8 s (6 atoms, 1,125 k-points, 5 steps) to 1.7 min (60 atoms, 18 k-points, spin-polarised, 4 steps) on 16 vCPUs (AMD EPYC), summing to 2.6 min.", "r²SCAN single point with band energies, 8 runs (spin-polarised): from 14 s (12 atoms, 240 k-points, bands at 15 k-points) to 8.0 min (60 atoms, 60 k-points, bands at 69 k-points) on 16 vCPUs (AMD EPYC), summing to 24 min.", "The learned potential PET-MAD, first guess at the structure, which DFT may not use (6 atoms): 10 s on 4 vCPUs (AMD EPYC).", "The learned potential PET-OMat, relaxations of the shaken end members, with the choice of their supercell (60 atoms): 21 s on 4 vCPUs (Intel Xeon).", "icet and the learned potential PET-OMat, search for a special quasirandom structure, and its relaxation to start DFT from (60 atoms): 31 s on 4 vCPUs (AMD EPYC).", "HSE06 single point with band energies (60 atoms, 8 k-points, bands at 6 k-points, spin-polarised): 5.2 min on 32 vCPUs (AMD EPYC).", "Together these used 12 vCPU-hours.", "Its runs, timed or not, include those on its pure end members."]}}